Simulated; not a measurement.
{"formula": "PaAgSbN", "space_group": "P4/nmm", "property": "relaxed structure and formation energy", "method": {"name": "r²SCAN", "program": "dft", "known_error": "On compounds of Pa to Cm in our tests, with or without rVV10, it missed over 50 measured formation enthalpies by 0.07 to 0.08 eV per atom and 147 volumes by 2.2% on average. Its competing phases and elements may have used any of our builds. Put on one zero, their energies agreed within 0.13 meV per atom in nine of ten, but about one magnetic run in fifty ended in another state."}, "notes": ["A learned potential took the relaxation's first steps, and DFT finished it. No distortion of lower symmetry was looked for, except any that an order of spins or orbitals brings, so the crystal may be unstable against one.", "The hull is built from a list of measured and predicted phases of these elements, in the same method. Most of those were relaxed by a learned potential and then loosely by DFT, which in a few left the potential's cell as it was.", "In our tests the cohesive energies of 22 transition metals missed by 0.4 eV per atom on average, and a compound carries its elements' errors in proportion.", "In our tests the cohesive energies of Th to Cm missed by up to 1 eV per atom.", "Our list of phases has no other structure of this formula, so none was compared.", "Few compounds of Pa have been made, so a missing competing phase is likelier than usual.", "Protactinium has no stable isotope, so this crystal is radioactive."], "caution": "Some of these results are doubtful; see the notes after them.", "structure": {"origin_choice": 2, "cell": {"a": 4.01, "c": 9.731}, "sites": [["Pa", "2c", 0.25, 0.25, 0.3811], ["Ag", "2a", 0.75, 0.25, 0], ["Sb", "2c", 0.25, 0.25, 0.7885], ["N", "2b", 0.75, 0.25, 0.5]], "relaxed_in": "r²SCAN", "before_relaxation": {"source": "a calculated one from the Alexandria database", "space_group": "P4/nmm", "origin_choice": 2, "cell": {"a": 4.03, "c": 9.74}, "sites": [["Pa", "2c", 0.25, 0.25, 0.3815], ["Ag", "2a", 0.75, 0.25, 0], ["Sb", "2c", 0.25, 0.25, 0.7867], ["N", "2b", 0.75, 0.25, 0.5]]}}, "values": {"formation_energy_eV_per_atom": -1.083, "energy_above_hull_meV_per_atom": 0, "cohesive_energy_eV_per_atom": 5.23, "band_gap_eV": 0.0, "states_at_fermi_level_per_eV_per_atom": 0.09, "unenhanced_sommerfeld_coefficient_mJ_per_K2_per_mol_of_atoms": 0.22, "density_g_per_cm3": 10.07, "volume_Å3_per_atom": 19.56, "magnetic_order": "none", "formation_energy_with_spin_orbit_eV_per_atom": -1.101, "band_gap_with_spin_orbit_eV": 0.0, "states_at_fermi_level_with_spin_orbit_per_eV_per_atom": null, "dimensions_of_bonding": 3, "is_polar": false, "nearest_neighbours_Å": {"Pa–N": 2.31, "Ag–Ag": 2.84, "Ag–Sb": 2.87}, "neighbours": {"Pa": "4 N at 2.31 Å, 4 Sb at 3.28 Å and 4 Pa at 3.66 Å", "Ag": "4 Ag at 2.84 Å and 4 Sb at 2.87 Å", "Sb": "4 Ag at 2.87 Å and 4 Pa at 3.28 Å", "N": "4 Pa at 2.31 Å [NPa₄ tetrahedron, angles 104 to 120°]"}, "lowest_mixture_of_other_formulas": [{"formula": "Pa2SbN2", "space_group": "I4/mmm", "share_of_atoms": 0.625, "formation_energy_eV_per_atom": -1.72, "structure_is_by_analogy": true}, {"formula": "Ag", "share_of_atoms": 0.25}, {"formula": "Sb", "share_of_atoms": 0.125}], "energy_above_that_mixture_meV_per_atom": -8}, "notes_on_the_results": {"notes": ["The values with spin–orbit coupling rest on a further run, with no atom moved. All the others leave it out. With Pa to Cm we haven't tested the coupling's effect on the formation energy against measurement, and it can differ much between functionals and between programs. The states vary steeply with energy near the Fermi level, so their average can be far from the density at that level itself.", "The states at the Fermi level are averaged over about 0.1 eV. Its bands overlap so little that this average may be what gives it most of them, so they and the Sommerfeld coefficient are only rough.", "Through its 4 N, Pa shares edges with 4 Pa, and corners with 4 Pa (Pa–N–Pa 120°). That count leaves out Ag and Sb.", "The formation energy is relative to tetragonal Pa, fcc Ag, rhombohedral Sb and N₂ molecules.", "The relaxed crystal is itself among the listed phases, one from Alexandria.", "No lower state came from starting with parallel spins.", "It has no gap, as the valence and conduction bands overlap, by at least 0.18 eV. DFT can miss strong correlation in the 5f bands of protactinium, so the real states at the Fermi level may be quite different.", "With spin–orbit coupling it has no gap, as the valence and conduction bands overlap by at least 0.02 eV. Without it there is none, as they overlap by at least 0.18 eV. The two overlaps come from different k-points, so a change in them needn't all be the coupling's.", "Its bands, in r²SCAN, touch or overlap only slightly, and that functional can close a real gap."]}, "run_times": {"relaxation_and_ground_state": ["The learned potential PET-MAD, first guess at the structure, which DFT may not use (8 atoms): 15 s on 4 vCPUs (AMD EPYC).", "r²SCAN single point, 5 runs (8 atoms): from 9 s (196 k-points, light settings) to 20 s (576 k-points) on 4 vCPUs (Intel Xeon), summing to 62 s.", "r²SCAN relaxation (8 atoms, 256 k-points, 7 steps): 55 s on 4 vCPUs (Intel Xeon).", "r²SCAN single point with band energies, 2 runs (8 atoms, 294 k-points): 14 s (bands at 12 k-points) and 36 s (bands at 148 k-points) on 4 vCPUs (Intel Xeon).", "r²SCAN single point with band energies (8 atoms, 294 k-points, bands at 434 k-points): 14 s on 16 vCPUs (Intel Xeon).", "r²SCAN single point with density of states (8 atoms, 147 k-points, 1,176-point k-mesh for the density of states): 14 s on 4 vCPUs (Intel Xeon).", "r²SCAN+SOC single point with density of states (8 atoms, 147 k-points, 1,176-point k-mesh for the density of states): 70 s on 16 vCPUs (Intel Xeon).", "r²SCAN+SOC single point with band energies (8 atoms, 147 k-points, bands at 12 k-points): 8 s on 16 vCPUs (Intel Xeon).", "Together these used 38 vCPU-minutes."]}}